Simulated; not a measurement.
{"formula": "Tb3CuSiS7", "space_group": "P6_3", "property": "lattice thermal conductivity", "of": {"temperature_K": 600}, "method": {"name": "the phonons' Boltzmann equation with three-phonon, four-phonon and isotope scattering, and wave-like tunnelling between branches, on forces from r²SCAN", "program": "Our DFT code, phono3py 4.13 and FourPhonon 1.3, with our own scripts for the force constants", "known_error": "In our test of r²SCAN near 300 K on 44 crystals that are bonded in three dimensions, it lay typically 13% above single crystals' measured values and 50% above polycrystals', and one in ten was off by a factor of 2."}, "notes": ["The crystal is taken as perfectly ordered, and any mixing of its elements on one kind of site, as in a solid solution, would usually lower the conductivity, and greatly if their masses differ widely.", "The conductivity is a mean over directions, for the perfect lattice as it is at 0 K, whether or not that survives to this temperature.", "The force constants were fitted to the forces in 58 randomly displaced supercells, with Born charges found by perturbation theory in our DFT code with r²SCAN.", "The strongest bonds set the cubic forces' share, which says little of a loosely held atom.", "The carriers' medians are weighted by the heat that each mode carries, and that of the free path needn't be the product of the other two. These medians follow whichever modes still carry the heat, so more scattering can raise them.", "Branches are counted from the lowest at each wavevector.", "The phonons' mesh has 275 wavevectors, and a listed mode's share of the heat is that of all its equivalent wavevectors together. The modes nearest Γ also stand for the longer waves that the mesh misses, so their shares, and those of the lowest frequencies, depend on the mesh.", "Tunnelling between branches is in the conductivity, and is left out of the shares of the heat and of the medians.", "The 4f levels of Tb, which scatter phonons and hold heat in a real crystal, are left out.", "An element's sites are numbered in the order in which the structure lists them.", "Wavevectors q are in the reciprocal axes of the conventional cell.", "Our tests of these vibrations against measurement had no crystal with a partly filled 4f shell in the core.", "The remaining notes are on the crystal's structure and ground state.", "Tb is calculated as trivalent, with its 4f electrons held in the core, so their moment and levels are left out. Its PAW file is pslibrary's, regenerated with an added f projector that was set by agreement with VASP.", "r²SCAN puts Cu's and Ag's filled d levels too high, so such a compound's gap is typically 0.6 to 1.1 eV too narrow, and can close."], "values": {"conductivity_W_per_m_K": 1.2, "conductivity_by_axis_W_per_m_K": {"a": 1.1, "b": 1.1, "c": 1.4}, "isotopically_pure_conductivity_W_per_m_K": 1.2, "conductivity_in_100_nm_grains_W_per_m_K": 0.96, "conductivity_by_axis_within_one_100_nm_grain_W_per_m_K": {"a": 0.88, "b": 0.88, "c": 1.1}, "frequency_below_which_heat_is_carried_in_100_nm_grains_cm-1": {"50%": 44, "90%": 114}, "percent_of_heat_by_the_lowest_three_branches_in_100_nm_grains": 73, "lattice_thermal_diffusivity_mm2_per_s": 0.59, "isochoric_heat_capacity_MJ_per_m3_K": 1.99, "heat_carriers": {"median_free_path_nm": 20, "median_speed_km_per_s": 2.4, "median_lifetime_ps": 8.0, "percent_of_heat_capacity_that_carries_half_the_heat": 0.34}, "frequency_below_which_heat_is_carried_cm-1": {"50%": 40, "90%": 100}, "percent_of_heat_by_frequency_cm-1": {"0 to 20": 4, "20 to 40": 44, "40 to 60": 30, "60 to 80": 8, "80 to 100": 3, "100 to 120": 3, "120 to 140": 1, "140 to 160": 1, "160 to 180": 1, "over 180": 4}, "percent_of_heat_by_branch": {"1": 24, "2": 30, "3": 25, "4": 3, "5": 2, "6": 2, "7 to 72": 14}, "modes_that_carry_the_most_heat": [{"branch": 3, "at": "q = (1/5, 0, 1/11)", "equivalent_wavevectors": 12, "frequency_cm-1": 45, "speed_km_per_s": 4.3, "lifetime_ps": 8.3, "percent_of_heat": 10.0}, {"branch": 3, "at": "q = (1/5, 0, 0)", "equivalent_wavevectors": 6, "frequency_cm-1": 38, "speed_km_per_s": 4.5, "lifetime_ps": 9.5, "percent_of_heat": 7.6}, {"branch": 2, "at": "q = (1/5, 0, 1/11)", "equivalent_wavevectors": 12, "frequency_cm-1": 26, "speed_km_per_s": 2.6, "lifetime_ps": 15, "percent_of_heat": 6.5}, {"branch": 2, "at": "q = (1/5, 0, 0)", "equivalent_wavevectors": 6, "frequency_cm-1": 22, "speed_km_per_s": 2.7, "lifetime_ps": 22, "percent_of_heat": 6.3}, {"branch": 1, "at": "q = (1/5, 0, 0)", "equivalent_wavevectors": 6, "frequency_cm-1": 21, "speed_km_per_s": 2.7, "lifetime_ps": 18, "percent_of_heat": 5.2}, {"branch": 1, "at": "q = (1/5, 0, 1/11)", "equivalent_wavevectors": 12, "frequency_cm-1": 23, "speed_km_per_s": 2.4, "lifetime_ps": 13, "percent_of_heat": 4.8}, {"branch": 3, "at": "q = (0, 0, 1/11)", "equivalent_wavevectors": 2, "frequency_cm-1": 24, "speed_km_per_s": 4.4, "lifetime_ps": 22, "percent_of_heat": 3.7}, {"branch": 2, "at": "q = (0, 0, 1/11)", "equivalent_wavevectors": 2, "frequency_cm-1": 15, "speed_km_per_s": 2.7, "lifetime_ps": 38, "percent_of_heat": 2.4}], "heat_capacity_weighted_anharmonic_linewidth_percent_of_frequency": 3.7, "cubic_forces_at_classical_thermal_displacements_percent_of_harmonic": 23, "four_phonon_percent_of_heat_carrying_phonons_scattering": 12, "tunnelling_percent_of_conductivity": 21}, "structure": {"cell": {"a": 9.91, "c": 5.696}, "sites": [["Tb", "6c", 0.128, 0.3572, 0], ["Cu", "2a", 0, 0, 0.4608], ["Si", "2b", "1/3", "2/3", 0.589], ["S", "2b", "1/3", "2/3", 0.2205], ["S", "6c", 0.0928, 0.256, 0.4751], ["S", "6c", 0.1076, 0.5842, 0.7367]], "relaxed_in": "r²SCAN", "starting_structure": "a calculated one from the Materials Project"}, "ground_state": {"method": "r²SCAN", "program": "our DFT code", "energy_above_hull_meV_per_atom": 0, "magnetic_order_without_4f_moments": "none"}, "notes_on_the_results": {"notes": ["The conductivity would be 12% higher without four-phonon scattering, and unchanged in the relaxation-time approximation.", "Our own correction for the longest sound waves, which phono3py's mesh samples poorly, gives 15% of the conductivity.", "The grains' walls are taken to scatter every phonon. The conductivity in grains includes 0.24 W/(m K) of tunnelling, which was calculated again with the walls' scattering added to the modes' widths. The values by axis within one grain include tunnelling.", "Tunnelling isn't calculated again for the mean values without four-phonon scattering and with one isotope of each element, but is held at 0.24 W/(m K).", "By the fitted force constants, the lowest optical mode at Γ is 50 cm⁻¹, moving the atoms mostly perpendicular to c, with 80% of its kinetic energy on Tb and 14% on S (10% on S2); and the lowest mode of the waves that double the cell, at M, is 45 cm⁻¹, moving the atoms mostly perpendicular to c, with 71% of its kinetic energy on Tb and 20% on S (12% on S2). A mode can be low because its atoms are heavy, so these shares needn't show which atom is held most loosely.", "A separate calculation of its harmonic spectrum, by frozen waves, found no imaginary mode at its own wavevectors."]}, "run_times": {"this_property": ["Drawing of randomly displaced supercells: 2 s on 4 vCPUs (AMD EPYC).", "Our DFT code, r²SCAN single point, 62 runs: from 13 s (72 atoms, 3 k-points) to 73 s (120 atoms, 9 k-points) on 16 vCPUs (AMD EPYC), summing to 31 min.", "Our DFT code, r²SCAN DFPT permittivity and Born charges with their ground state (24 atoms, 45 k-points, 288-point k-mesh for the field's response in a reduced basis): 9.8 min on 16 vCPUs (AMD EPYC).", "phono3py and FourPhonon, phonon Boltzmann transport with three-phonon scattering and randomly sampled four-phonon processes, after a fit of force constants to given forces (24 atoms, 275 three-phonon q-points): 6.4 min on 16 vCPUs (AMD EPYC).", "Together these used 13 vCPU-hours."]}}